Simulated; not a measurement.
{"formula": "Sr2RuGa2", "space_group": "C2/m", "property": "orbital make-up of the electronic states", "method": {"name": "r²SCAN, with Löwdin's projections of the states", "program": "our DFT code", "known_error": "In our tests on 61 crystals, our DFT code and VASP agreed within 0.05 eV on a centre and 1 point on a share nine times in ten, but another choice of orbitals often changes a share by 10 to 60% of itself, and typically moves a centre by 0.1 eV, or by 0.3 for an early metal's d and 0.7 for a metal's p."}, "notes": ["Our DFT code projects the states on free atoms' orbitals, made orthogonal by Löwdin's method, and our own script averages over energy, so counts and shares are approximate.", "A shell's centre is the mean energy of the middle 80% of its filled states, over all its element's atoms, and its marks are the means around their 10% and 90% points. Its count includes its share of the bonds, so a formally empty shell has one too.", "Energies are from the Fermi level, and states are counted down to −12 eV, or −17 for Ga 4s and Ga 4p. A shell may have gaps between its marks, so its centre is a mean and needn't be a level. Weight in a distant band can pull a mark far out, and the centre too.", "Densities of states are of both spins, and are converged to about 5%, except beside narrow peaks and in dips. Those at the Fermi level are averaged over about 0.1 eV, so beside a steep edge they take in its tail.", "The rest of the states lies in shells that aren't named, such as most elements' outer s, or in no orbital, as between the atoms. Most metals' empty p shells aren't projected on, so their neighbours' counts and shares take in part of that weight.", "The empty d shell of Sr is projected on for the shares, and not for the counts.", "The d shell of Sr is wide enough to take in part of the neighbours' states, so its weight at the Fermi level can be too high."], "structure": {"cell": {"a": 11.622, "b": 4.477, "c": 11.434, "beta": 119.85}, "sites": [["Sr", "4i", 0.0012, 0, 0.1597], ["Sr", "4i", 0.1942, 0, 0.6131], ["Ru", "4i", 0.2908, 0, 0.1356], ["Ga", "4i", 0.3163, 0, 0.9296], ["Ga", "4i", 0.4881, 0, 0.3666]], "relaxed_in": "r²SCAN", "starting_structure": "a calculated one from the Alexandria database"}, "values": {"filled_shells": {"Ru 4d": {"electrons_per_atom": 7.7, "centre_eV": -1.72, "lower_mark_eV": -3.3, "upper_mark_eV": -0.6}, "Ga 4s": {"electrons_per_atom": 1.4, "centre_eV": -6.11, "lower_mark_eV": -7.2, "upper_mark_eV": -3.2}, "Ga 4p": {"electrons_per_atom": 2.5, "centre_eV": -1.79, "lower_mark_eV": -3.7, "upper_mark_eV": -0.3}}, "states_at_the_fermi_level_per_eV_per_atom": 0.67, "mean_states_per_eV_per_atom_in_ranges_from_the_fermi_level": {"−1.5 to 0 eV": 0.83, "−0.3 to 0 eV": 0.71, "0 to 0.3 eV": 0.65, "0 to 1.5 eV": 0.63}, "shares_at_the_fermi_level_percent": {"Ga 4p": 34, "Ru 4d": 29, "Sr 4d": 28, "Ga 4s": 3, "the rest": 6}, "states_at_the_fermi_level_per_eV_per_atom_of_its_element": {"Sr 4d": 0.47, "Ru 4d": 0.98, "Ga 4s": 0.045, "Ga 4p": 0.58}}, "ground_state": {"method": "r²SCAN", "program": "our DFT code", "energy_above_hull_meV_per_atom": 60, "magnetic_order": "none"}, "notes_on_the_results": {"notes": ["Within 1.5 eV of the Fermi level the density of states, per eV and atom and averaged over about 0.1 eV, is highest (1.21) at −1.10 eV. It stays above half of that from −2.68 to +0.28 eV, which reaches beyond those 1.5 eV. Within 1.5 eV of the Fermi level it is lowest (0.49) at +1.05 eV."]}, "run_times": {"this_property": ["Our DFT code, r²SCAN single point with density of states, 2 runs (10 atoms, 9×9×9 k-mesh, 16×16×16 k-mesh for the density of states): 2.0 to 2.1 min each on 16 vCPUs (AMD EPYC).", "Of these, the runs added for the analysis of the shells (methods run: r²SCAN) used 32 vCPU-minutes.", "Of these, the runs added for the analysis of the Fermi level (methods run: r²SCAN) used 34 vCPU-minutes.", "A calculation may also rest on runs that weren't added for it."]}}